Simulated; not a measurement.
{"formula": "HfTiMnIr", "space_group": "F-43m", "property": "Mössbauer parameters", "of": {"nucleus": "193Ir"}, "method": {"name": "r²SCAN", "program": "dft", "known_error": "In our tests its isomer shifts missed 7 measured ones by 0.12 mm/s on average, of a range of 2.5, but none was in an alloy."}, "notes": ["The parameters are for atoms at rest. They are calculated with harder PAW data than usual. Velocities are for the γ ray of 73 keV.", "The isomer shift is against Ir metal, from the density at the nucleus by a straight line that is fitted to the measured shifts of 7 sites. So few sites make the known error itself unsure, and five of them are complex ions, which we calculated in salts of our own choice.", "The values leave out spin–orbit coupling."], "values": {"sites": {"Ir": {"isomer_shift_mm_per_s": 1.89, "quadrupole_splitting_mm_per_s": 0}}}, "structure": {"cell": {"a": 6.248}, "sites": [["Hf", "4a", 0, 0, 0], ["Ti", "4b", 0.5, 0.5, 0.5], ["Mn", "4c", 0.25, 0.25, 0.25], ["Ir", "4d", 0.75, 0.75, 0.75]], "relaxed_in": "r²SCAN", "starting_structure": "a calculated one from the Alexandria database"}, "ground_state": {"method": "r²SCAN", "program": "dft", "energy_above_hull_meV_per_atom": 60, "magnetic_order": "none"}, "notes_on_the_results": {"notes": ["By Löwdin's projections, Ir's d orbitals hold 7.91 electrons. These counts move charge from anions to cations, so they compare only between sites with like neighbours, and to about 0.03 electron."]}, "run_times": {"this_property": ["r²SCAN single point with electric field gradients, 2 runs (4 atoms, 800 eV cutoff): 67 s (19×19×19 k-mesh) and 2.2 min (25×25×25 k-mesh) on 4 vCPUs (AMD EPYC).", "r²SCAN single point (4 atoms, 15×15×15 k-mesh): 19 s on 4 vCPUs (AMD EPYC).", "Together these used 15 vCPU-minutes."]}}